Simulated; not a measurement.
{"formula": "IrPd7Pt4", "space_group": "P-3m1", "property": "orbital make-up of the electronic states", "method": {"name": "r²SCAN, with Löwdin's projections of the states", "program": "our DFT code", "known_error": "In our tests on 61 crystals, our DFT code and VASP agreed within 0.05 eV on a centre and 1 point on a share nine times in ten, but another choice of orbitals often changes a share by 10 to 60% of itself, and typically moves a centre by 0.1 eV, or by 0.3 for an early metal's d and 0.7 for a metal's p."}, "notes": ["Our DFT code projects the states on free atoms' orbitals, made orthogonal by Löwdin's method, and our own script averages over energy, so counts and shares are approximate.", "A shell's centre is the mean energy of the middle 80% of its filled states, over all its element's atoms, and its marks are the means around their 10% and 90% points. Its count includes its share of the bonds, so a formally empty shell has one too.", "Energies are from the Fermi level, and states are counted down to −12 eV. A shell may have gaps between its marks, so its centre is a mean and needn't be a level. Weight in a distant band can pull a mark far out, and the centre too.", "Densities of states are of both spins, and are converged to about 5%, except beside narrow peaks and in dips. Those at the Fermi level are averaged over about 0.1 eV, so beside a steep edge they take in its tail.", "The rest of the states lies in shells that aren't named, such as most elements' outer s, or in no orbital, as between the atoms. Most metals' empty p shells aren't projected on, so their neighbours' counts and shares take in part of that weight.", "These states are calculated without spin–orbit coupling, which would split Ir 5d and Pt 5d."], "caution": "The crystal's structure or ground state is in some doubt; see the notes after the results.", "values": {"filled_shells": {"Ir 5d": {"electrons_per_atom": 7.8, "centre_eV": -3.43, "lower_mark_eV": -6.0, "upper_mark_eV": -0.6}, "Pd 4d": {"electrons_per_atom": 9.2, "centre_eV": -2.73, "lower_mark_eV": -5.1, "upper_mark_eV": -0.5}, "Pt 5d": {"electrons_per_atom": 8.9, "centre_eV": -3.27, "lower_mark_eV": -5.7, "upper_mark_eV": -0.6}}, "states_at_the_fermi_level_per_eV_per_atom": 1.54, "mean_states_per_eV_per_atom_in_ranges_from_the_fermi_level": {"−1.5 to 0 eV": 1.52, "−0.3 to 0 eV": 1.69, "0 to 0.3 eV": 1.28, "0 to 1.5 eV": 0.56}, "shares_at_the_fermi_level_percent": {"Pd 4d": 55, "Pt 5d": 31, "Ir 5d": 9, "the rest": 5}, "states_at_the_fermi_level_per_eV_per_atom_of_its_element": {"Ir 5d": 1.58, "Pd 4d": 1.46, "Pt 5d": 1.44}}, "structure": {"cell": {"a": 2.757, "c": 27.252}, "sites": [["Ir", "1a", 0, 0, 0], ["Pd", "1b", 0, 0, 0.5], ["Pd", "2c", 0, 0, 0.249], ["Pd", "2d", "1/3", "2/3", 0.0804], ["Pd", "2d", "1/3", "2/3", 0.3319], ["Pt", "2d", "1/3", "2/3", 0.5839], ["Pt", "2d", "1/3", "2/3", 0.8355]], "relaxed_in": "r²SCAN", "starting_structure": "a calculated one from the Alexandria database"}, "ground_state": {"method": "r²SCAN", "program": "our DFT code", "energy_above_hull_meV_per_atom": 24, "magnetic_order": "ferromagnetic", "kind_of_order_is_decided_in_this_method": false}, "notes_on_the_results": {"notes": ["Within 1.5 eV of the Fermi level the density of states, per eV and atom and averaged over about 0.1 eV, is highest (1.83) at −0.30 eV. Within 1.5 eV of the Fermi level it is lowest (0.24) at +1.00 eV.", "The remaining notes are on the crystal's structure and ground state.", "The magnetic order is undecided, since the lowest states are too close to rank with confidence. DFT often gives a metal weak moments that the real one lacks, so this one's may not be real.", "Spin–orbit coupling takes the ground state's largest spin moment from 0.37 to 0.20 μB."]}, "run_times": {"this_property": ["Our DFT code, r²SCAN single point with density of states (12 atoms, 675 k-points, 2,187-point k-mesh for the density of states, spin-polarised): 56 s on 16 vCPUs (AMD EPYC)."]}}